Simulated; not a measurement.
{"formula": "WFe4Al", "space_group": "F-43m", "property": "magnetic ground state among collinear orders", "method": {"name": "r²SCAN", "program": "dft", "known_error": "On metals of V to Ni other than oxides and halides in our tests, it told rightly whether a magnet has a net moment or is an antiferromagnet in 82 of 96, made strong magnets' net moments 14% too large on average, and gave moments to 13 of 22 that have no magnetic order. Its competing phases and elements may have used any of our builds. Put on one zero, their energies agreed within 0.13 meV per atom in nine of ten, but about one magnetic run in fifty ended in another state."}, "notes": ["The moments are spins alone, and a site's is that within a sphere whose radius is about 0.4 of its atom's shortest bond.", "The values with spin–orbit coupling rest on a further run, with no atom moved and the spins started along c. All the others leave it out.", "The polarisation is averaged over about 0.1 eV.", "Moments that are too large can reverse the polarisation's sign, as they do in iron.", "r²SCAN puts the magnetic metals Cr, Fe and Co too low in energy beside many of their compounds, so one that has been made can seem unstable, most of all where that element is among its competing phases.", "In our tests r²SCAN made most magnetic metals' net moments too large, a few by over half. A weak moment can be several times too large, and even a large one may not be real."], "caution": "Some of these results are doubtful; see the notes after them.", "values": {"magnetic_order": "ferrimagnetic", "kind_of_order_is_decided_in_this_method": true, "net_moment_μB_per_formula_unit": 8.43, "magnetisation_T": 1.3, "site_moments_μB": {"W": -0.69, "Fe": 2.42, "Al": -0.07}, "spin_polarisation_at_fermi_level_percent": 15, "with_spin_orbit": {"sizes_of_spin_moments_μB": {"W": 0.67, "Fe": 2.42}, "net_spin_moment_μB_per_formula_unit": 8.43}, "without_it_on_the_same_k_points": {"sizes_of_spin_moments_μB": {"W": 0.68, "Fe": 2.42}, "net_spin_moment_μB_per_formula_unit": 8.45}, "list_of_orders": [{"order": "parallel spins on Fe with W opposed", "energy_meV_per_magnetic_atom": 0}, {"order": "spins opposed in 1/4 of the Fe–Fe pairs at 2.38 Å and half at 4.11 Å", "energy_meV_per_magnetic_atom": 70}, {"order": "spins opposed in 1/3 of the Fe–Fe pairs at 2.38 Å and 2/3 at 4.11 Å", "energy_meV_per_magnetic_atom": 158}, {"order": "spins opposed in 2/3 of the Fe–Fe pairs at 2.38 Å and 1/3 at 4.11 Å", "energy_meV_per_magnetic_atom": 266}]}, "structure": {"cell": {"a": 6.718}, "sites": [["W", "4a", 0, 0, 0], ["Fe", "16e", 0.6249, 0.6249, 0.6249], ["Al", "4c", 0.25, 0.25, 0.25]], "relaxed_in": "r²SCAN", "starting_structure": "a calculated one from the Alexandria database"}, "ground_state": {"method": "r²SCAN", "program": "dft", "energy_above_hull_meV_per_atom": 171}, "notes_on_the_results": {"notes": ["By their coarse meshes of k-points, the list's energies can be several meV off.", "This is the lowest state found from nine collinear starts. The list's distances and energies, per Fe, are from rougher runs with fewer k-points, on the structure relaxed from parallel spins. With the two compared states relaxed and with the full k-points, the best other state whose large spins aren't parallel lies 68 meV per Fe higher. The list leaves out further states, from +99 up."]}}